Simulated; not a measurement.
{"formula": "ScAg", "space_group": "Pm-3m", "property": "core-level binding energy in X-ray photoemission", "of": {"line": "Ag 3d5/2"}, "method": {"name": "HSE06 without the valence electrons' spin–orbit coupling, with a core electron lifted to the Fermi level on one atom in a supercell of 32 atoms, and the valence electrons relaxed (ΔSCF)", "program": "dft", "known_error": "In our tests without moments, this calculation in HSE06 put 15 measured lines of elements past Ti too low by 0.4 to 2.8 eV, so only differences between one element's crystals should be set against measurements."}, "notes": ["The energies are the calculation's own, with no measured line to set their scale. In the supercell, the DFT code's search for a lower state of the electrons was off. Satellites, vibrations and surfaces are left out."], "values": {"binding_energy_from_the_fermi_level_eV": 366.6, "counted_from": "the Fermi level"}, "structure": {"cell": {"a": 3.415}, "sites": [["Sc", "1a", 0, 0, 0], ["Ag", "1b", 0.5, 0.5, 0.5]], "relaxed_in": "r²SCAN", "starting_structure": "a measured one from the Crystallography Open Database"}, "ground_state": {"method": "r²SCAN", "program": "dft", "energy_above_hull_meV_per_atom": 0, "magnetic_order": "none"}, "notes_on_the_results": {"notes": ["The same calculation in plain r²SCAN gives 368.93 eV. Part of that difference is the core's own, and alike in all of the element's crystals."]}, "run_times": {"this_property": ["HSE06 single point (2 atoms, 1,024 k-points): 11 s on 16 vCPUs (AMD EPYC).", "HSE06 ΔSCF core-level binding energy from a ground state and a spin-polarised core-hole run (32 atoms, 4×4×4 k-mesh): 16 min on 32 vCPUs (AMD EPYC).", "r²SCAN single point (2 atoms, 1,024 k-points): 4 s on 4 vCPUs (Intel Xeon).", "r²SCAN ΔSCF core-level binding energy from a ground state and a spin-polarised core-hole run (32 atoms, 4×4×4 k-mesh): 57 s on 16 vCPUs (AMD EPYC).", "Together these used 8.7 vCPU-hours."]}}